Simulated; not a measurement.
{"formula": "Na3Ce3GeS8", "space_group": "R-3m", "property": "plasma frequency and Fermi velocity", "method": {"name": "r²SCAN+rVV10", "program": "The DFT code and BoltzTraP2 26.3.1", "known_error": "In our tests on 28 metals, its plasma frequencies missed the measured ones by 13% in the median and were mostly too high, most of all in the magnets Fe and FeSn, at 1.7 and 2.6 times the measured."}, "notes": ["BoltzTraP2 interpolated the bands from 189 irreducible k-points. The sums over the Fermi surface are at 300 K, without spin–orbit coupling. The plasma frequency is Drude's, unscreened. All electrons are taken to have one mean free path λ, which isn't calculated. Correlations that make electrons heavier are left out.", "These are the figures of the magnetic order that is given, and can change much with that order.", "Where Ce's 4f states lie at the Fermi level, their correlation can make the real velocity and plasma frequency far lower.", "The remaining notes are on the crystal's structure and ground state.", "r²SCAN leaves the 4f electron of trivalent Ce at the Fermi level, which can make an insulator a metal. A partly filled 4f shell has several states in r²SCAN, and a calculation can end in one that is up to 0.1 eV per atom above the lowest.", "r²SCAN+rVV10 can give a metal moments that are too large, or that the real one lacks, and can choose the wrong order."], "caution": "Some of these results are doubtful; see the notes after them.", "structure": {"cell": {"a": 8.084, "c": 19.324}, "sites": [["Na", "9d", 0.5, 0, 0.5], ["Ce", "9e", 0.5, 0, 0], ["Ge", "3a", 0, 0, 0], ["S", "6c", 0, 0, 0.2534], ["S", "18h", 0.1637, 0.8363, 0.0732]], "relaxed_in": "r²SCAN+rVV10", "starting_structure": "a calculated one from the Alexandria database"}, "values": {"plasma_frequency_eV": 0.28, "rms_fermi_velocity_1e5_m_per_s": 0.24, "resistivity_times_mean_free_path_1e-16_ohm_m2": 223, "lowest_plasma_frequency_eV": 0.1, "highest_plasma_frequency_eV": 0.33, "resistivity_times_mean_free_path_along_best_axis_1e-16_ohm_m2": 154, "resistivity_times_mean_free_path_along_worst_axis_1e-16_ohm_m2": null, "spin_polarisation_of_current_percent": 13}, "ground_state": {"method": "r²SCAN+rVV10", "program": "dft", "energy_above_hull_meV_per_atom": 104, "magnetic_order": "ferromagnetic", "kind_of_order_is_decided_in_this_method": false}, "notes_on_the_results": {"notes": ["The plasma frequency is 0.33 eV in the ab plane and 0.10 along c, with a root mean square of 0.28.", "The resistivity times λ is 154 × 10⁻¹⁶ Ω m² in the ab plane and 2200 along c, with a harmonic mean of 223. A product of over 999 isn't given as a value, since it is only rough, and the k-mesh's noise can make it far too low.", "The mean plasma frequency is 0.21 eV for the majority spin and 0.18 eV for the minority spin, which add in squares. In these sums the two spins have 1.16 and 0.03 states per eV and atom, with root-mean-square velocities of 0.19 and 1.08 × 10⁵ m/s. With one relaxation time, the current's spin polarisation is 13%, in favour of the majority spin.", "A plasma frequency under 0.2 eV may be mostly the k-mesh's noise.", "The remaining notes are on the crystal's structure and ground state.", "The magnetic order is undecided, since the lowest states are too close to rank with confidence.", "The ground state's Fermi level lies less than 0.1 eV below a gap of about 0.3 eV, with 2 holes between them for every 15 atoms."]}, "run_times": {"this_property": ["r²SCAN+rVV10 single point with band energies, 5 runs (15 atoms, 400 k-points, spin-polarised): from 31 s (bands at 77 k-points) to 1.8 min (bands at 320 k-points) on 16 vCPUs, summing to 4.3 min.", "BoltzTraP2, band interpolation and Boltzmann transport, 3 runs (15 atoms, 8 bands): from 3 s (32 irreducible k-points) to 3 s (189 irreducible k-points) on 4 vCPUs (AMD EPYC), summing to 9 s.", "Together these used 70 vCPU-minutes."]}}